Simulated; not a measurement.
{"formula": "KVOF3", "space_group": "C2/m", "property": "band gap and magnetic moments under pressure", "method": {"name": "r²SCAN+U (U = 1 eV on V), from cells of slightly less and more volume with the shape and atoms relaxed, at 0 K", "program": "dft", "known_error": "In our tests of r²SCAN on nine mostly stiff crystals without moments, the gap's dE/d ln V was on average 1.0 eV from the measured one and its dE/dP 7 meV per GPa, though a soft crystal's error per GPa can be many times that, and those tests say nothing of a magnet's slopes."}, "notes": ["The remaining notes are on the crystal's structure and ground state.", "In our tests on five chlorides and bromides, the gap in r²SCAN with a U was up to 1.5 eV too narrow. We have tested no fluoride, whose gap may be several eV too narrow.", "r²SCAN+U can choose the wrong magnetic order, or give one to a crystal that really has none.", "A U can give moments to a compound with one d electron that really has none, as it does the metal SrVO₃, and VO₂, whose ions really pair."], "caution": "Some of these results are doubtful; see the notes after them.", "values": {"gap_slope_with_pressure_meV_per_GPa": -0.1, "gap_slope_with_log_volume_eV": 0.0, "least_direct_gap_slope_with_log_volume_eV": -0.04, "log_moment_slope_with_log_volume": 0.04, "hydrostatic_bulk_modulus_GPa": 33.8}, "structure": {"cell": {"a": 13.553, "b": 7.533, "c": 7.187, "beta": 104.49}, "sites": [["K", "4i", 0.11, 0, 0.2639], ["K", "4i", 0.3538, 0, 0.6419], ["V", "8j", 0.1446, 0.254, 0.817], ["O", "8j", 0.0248, 0.2882, 0.7767], ["F", "4i", 0.1401, 0, 0.8805], ["F", "4i", 0.3126, 0, 0.2283], ["F", "8j", 0.1671, 0.1977, 0.5777], ["F", "8j", 0.1895, 0.287, 0.095]], "relaxed_in": "r²SCAN+U (U = 1 eV on V)", "starting_structure": "a calculated one from the Materials Project"}, "ground_state": {"method": "r²SCAN+U", "program": "dft", "energy_above_hull_meV_per_atom": 0, "band_gap_eV": 2.53, "magnetic_order": "antiferromagnetic"}, "notes_on_the_results": {"notes": ["With 2% less and more volume (steps of 0.02 in ln V), and the shape and atoms relaxed, in the same magnetic order, the pressure changes by +0.72 and −0.63 GPa, which is a bulk modulus of 33.8 GPa. Each 1% of volume changes a by 0.49%, b by 0.18% and c by 0.36%, and the angles too.", "The r²SCAN+U gap changes by 0 meV when squeezed and by 0 meV when stretched, so dE/d ln V is 0.00 eV and dE/dP is −0.1 meV per GPa.", "The least direct gap changes by +1 meV when squeezed and by 0 meV when stretched, so its dE/d ln V is −0.04 eV and its dE/dP is 1.1 meV per GPa.", "The integral of the spin density's size, which is 0.22 μB per atom, changes by −0.08% when squeezed and by +0.07% when stretched, so d ln m/d ln V is 0.04.", "A slope of under 1 eV in the volume is within the method's error, so even its sign is unsure."]}, "run_times": {"this_property": ["r²SCAN+U relaxation in a fixed cell, 7 runs (24 atoms, 120 k-points, spin-polarised): from 59 s (2 steps) to 1.8 min (6 steps) on 16 vCPUs (AMD EPYC), summing to 10 min.", "r²SCAN+U single point with band energies, 3 runs (24 atoms, 120 k-points, bands at 56 k-points, spin-polarised): 40 to 48 s each on 16 vCPUs (AMD EPYC), summing to 2.2 min.", "Together these used 3.3 vCPU-hours."]}}